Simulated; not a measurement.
{"formula": "Rb3Y2(BO3)3", "space_group": "Pna2_1", "property": "relaxed structure and formation energy", "method": {"name": "r²SCAN", "program": "dft", "known_error": "On oxides and halides in our tests, it missed measured formation enthalpies by 0.07 eV per atom and volumes by 1% on average. Its competing phases and elements may have used any of our builds. Put on one zero, their energies agreed within 0.13 meV per atom in nine of ten, but about one magnetic run in fifty ended in another state."}, "notes": ["A learned potential took the relaxation's first steps, and DFT finished it. No distortion of lower symmetry was looked for, except any that an order of spins or orbitals brings, so the crystal may be unstable against one.", "The hull is built from a list of measured and predicted phases of these elements, in the same method. Most of those were relaxed by a learned potential and then loosely by DFT, which in a few left the potential's cell as it was.", "In our tests the cohesive energies of 22 transition metals missed by 0.4 eV per atom on average, and a compound carries its elements' errors in proportion.", "A label such as Rb1 counts that element's sites, in the structure's order.", "The formation energy is relative to bcc Rb, hcp Y (ferromagnetic in r²SCAN, unlike the real metal; the moments lower that metal by about 40 meV per Y atom), α-rhombohedral B and O₂ molecules.", "Our list of phases has no other structure of this formula, so none was compared.", "The gap in r²SCAN is typically 20 to 30% too narrow, by our tests."], "structure": {"cell": {"a": 8.701, "b": 9.59, "c": 12.225}, "sites": [["Rb", "4a", 0.0948, 0.1955, 0], ["Rb", "4a", 0.147, 0.3581, 0.3499], ["Rb", "4a", 0.2044, 0.5332, 0.0133], ["Y", "4a", 0.0096, 0.0083, 0.2623], ["Y", "4a", 0.1432, 0.3863, 0.6948], ["B", "4a", 0.0358, 0.848, 0.0285], ["B", "4a", 0.1361, 0.675, 0.6859], ["B", "4a", 0.1686, 0.6964, 0.305], ["O", "4a", 0.0244, 0.9045, 0.9253], ["O", "4a", 0.0392, 0.2726, 0.5554], ["O", "4a", 0.0385, 0.6212, 0.3203], ["O", "4a", 0.0443, 0.5875, 0.6257], ["O", "4a", 0.1174, 0.8179, 0.6839], ["O", "4a", 0.1204, 0.9183, 0.107], ["O", "4a", 0.1738, 0.8377, 0.3325], ["O", "4a", 0.197, 0.1413, 0.7596], ["O", "4a", 0.2476, 0.6103, 0.7514]], "relaxed_in": "r²SCAN", "before_relaxation": {"source": "a measured one from the Crystallography Open Database", "space_group": "Pna2_1", "cell": {"a": 8.681, "b": 9.563, "c": 12.191}, "sites": [["Rb", "4a", 0.0949, 0.1955, 0], ["Rb", "4a", 0.1465, 0.3579, 0.3502], ["Rb", "4a", 0.2044, 0.5311, 0.0129], ["Y", "4a", 0.0091, 0.008, 0.2624], ["Y", "4a", 0.143, 0.3866, 0.6946], ["B", "4a", 0.0371, 0.8487, 0.0279], ["B", "4a", 0.1363, 0.6741, 0.6848], ["B", "4a", 0.1695, 0.6962, 0.3052], ["O", "4a", 0.0244, 0.9039, 0.9246], ["O", "4a", 0.0371, 0.2731, 0.5547], ["O", "4a", 0.0374, 0.6205, 0.3217], ["O", "4a", 0.046, 0.5876, 0.6249], ["O", "4a", 0.1204, 0.8201, 0.6818], ["O", "4a", 0.12, 0.9176, 0.1072], ["O", "4a", 0.1737, 0.8367, 0.3323], ["O", "4a", 0.1964, 0.142, 0.7581], ["O", "4a", 0.2489, 0.6105, 0.7515]]}}, "values": {"formation_energy_eV_per_atom": -2.881, "energy_above_hull_meV_per_atom": 0, "cohesive_energy_eV_per_atom": 6.09, "band_gap_eV": 4.92, "gap_is_direct": false, "least_direct_gap_eV": 4.98, "density_g_per_cm3": 3.98, "volume_Å3_per_atom": 15.0, "magnetic_order": "none", "dimensions_of_bonding": 3, "is_polar": true, "nearest_neighbours_Å": {"B–O": 1.35, "Y–O": 2.18, "Rb–O": 2.72}, "neighbours": {"Rb1": "11 O at 2.86 to 3.65 Å [1 more O at 3.94 Å]", "Rb2": "8 O at 2.72 to 3.25 Å [1 more O at 3.50 Å]", "Rb3": "9 O at 2.81 to 3.50 Å and 1 Rb at 3.38 Å [2 more O at 3.82 to 3.94 Å]", "Y1": "6 O at 2.18 to 2.34 Å [YO₆ octahedron, angles 74 to 98°]", "Y2": "7 O at 2.20 to 2.52 Å [distorted YO₇ pentagonal bipyramid]", "B1, B2 and B3": "3 O at 1.35 to 1.40 Å", "O1": "1 B at 1.38 Å, 1 Y at 2.18 Å and 4 Rb (1 at 3.00, 2 at 3.04 and 1 at 3.07 Å)", "O2 and O3": "1 B at 1.35 to 1.37 Å, 1 Y at 2.20 to 2.22 Å and 3 Rb (2 at 2.72 to 3.04 and 1 at 3.24 to 3.50 Å)", "O4": "1 B at 1.37 Å, 1 Y at 2.27 Å and 4 Rb (2 at 2.81 to 2.86, 1 at 3.25 and 1 at 3.65 Å)", "O5": "1 B at 1.38 Å, 1 Y at 2.22 Å and 5 Rb (2 at 2.91 and 3 at 3.32 to 3.56 Å)", "O6": "1 B at 1.38 Å, 2 Y at 2.30 and 2.34 Å and 1 Rb at 2.97 Å", "O7 and O8": "1 B at 1.40 Å, 2 Y at 2.30 to 2.52 Å and 3 Rb at 3.09 to 3.30 Å", "O9": "1 B at 1.40 Å, 2 Y at 2.33 and 2.43 Å and 3 Rb (1 at 2.82, 1 at 3.31 and 1 at 3.46 Å)"}, "shortest_distances_of_other_pairs_Å": {"Y–B": 2.77, "Rb–B": 3.11, "Y–Y": 3.34, "Rb–Y": 3.57}, "lowest_mixture_of_other_formulas": [{"formula": "Rb3Y(BO3)2", "space_group": "P-3m1", "share_of_atoms": 0.706, "formation_energy_eV_per_atom": -2.654, "structure_is_from": "Alexandria"}, {"formula": "YBO3", "space_group": "Cmcm", "share_of_atoms": 0.294, "formation_energy_eV_per_atom": -3.377, "structure_is_from": "the Materials Project"}], "energy_above_that_mixture_meV_per_atom": -14}, "measured": ["Measured at 113 K: a = 8.681 Å, b = 9.563 Å and c = 12.191 Å (Gao and Li, Acta Crystallographica C, 2007; COD 2016311). The relaxed volume is 0.8% larger. In the measured cell, the relaxed fractional coordinates put every atom within 0.04 Å of its measured place.", "Measured: volume 14.88 Å³/atom (113 K, diffraction)."], "notes_on_the_results": {"notes": ["Through its 6 O, Y1 shares a face with 1 Y, and corners with 1 Y (Y–O–Y 116°) and 6 B. Through its 7 O, Y2 shares a face with 1 Y, edges with 2 B, and corners with 1 Y and 3 B. Through its 3 O, B1 shares corners with 4 Y. Through its 3 O, B2 shares an edge with 1 Y, and corners with 2 Y. Through its 3 O, B3 shares an edge with 1 Y, and corners with 3 Y. That count leaves out Rb.", "The relaxed crystal is itself among the listed phases, one from the Materials Project, and the Materials Project or the COD lists a sample in its space group.", "No moments survive from a start with parallel spins.", "The band gap is indirect, from the zone-boundary point k = (0, 0.5, 0.5) to Γ. The least direct gap lies at Γ. Here k is in the reciprocal axes of the conventional cell."]}, "run_times": {"relaxation_and_ground_state": ["The learned potential PET-MAD, first guess at the structure, which DFT may not use (68 atoms): 18 s on 4 vCPUs (AMD EPYC).", "r²SCAN single point, 2 runs (68 atoms): 40 s (12 k-points, spin-polarised) and 49 s (54 k-points) on 16 vCPUs (AMD EPYC).", "r²SCAN relaxation (68 atoms, 12 k-points, 5 steps): 31 s on 16 vCPUs (AMD EPYC).", "r²SCAN single point with band energies, 2 runs (68 atoms, 12 k-points): 37 s (bands at 15 k-points) and 91 s (bands at 48 k-points) on 16 vCPUs (AMD EPYC).", "Together these used 67 vCPU-minutes."]}}